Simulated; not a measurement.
{"formula": "CaPdP2O7", "space_group": "Imma", "property": "point defect", "of": {"defect": "Cl on O's site", "site": ["O", "16j", 0.2192, 0.1374, 0.4434]}, "method": {"name": "DD-RSH-CAM supercell at one k-point, with the atoms held where r²SCAN left them after a search in PBEsol, and corrected for its size", "program": "VASP 6.6.1, with our DFT code for the band gap and the permittivities, and pydefect 0.10.1 for the correction", "known_error": "Seventeen donors' levels were 0.19 eV from measured ones on average, but the six deeper than 0.1 eV were 0.4 off and the worst 1.7."}, "notes": ["VASP then ran DD-RSH-CAM on three of the defect's structures and on the perfect cell, with the atoms held. Those are the states that were stable in r²SCAN or might become so, and the hybrid hasn't tested any other charge. The valence-band top is the perfect cell's highest level, moved by r²SCAN's step from its k-point to the true top, and the gap of 5.0 eV is DD-RSH-CAM's by our DFT code. DD-RSH-CAM's share of exact exchange falls from 100% at short range to 30% at long range, which is the inverse of the crystal's electronic permittivity, and is half way between at 0.3 Å. Where a band edge is made of d levels whose shell isn't full, DD-RSH-CAM's gap can be far too wide: by 1 to 3 eV in the monoxides from MnO to NiO (Liu et al., 2020, J. Phys.: Condens. Matter 32, 015502). In our tests it is 0.7 eV too wide in TiO₂, whose shell is empty, and in LiCoO₂, whose cobalt has no moment, it is 6.5 eV where HSE06 gives 4.2."], "caution": "Some of these results are doubtful; see the notes after them.", "structure": {"cell": {"a": 5.873, "b": 12.963, "c": 7.26}, "sites": [["Ca", "4a", 0, 0, 0], ["Pd", "4c", 0.25, 0.25, 0.25], ["P", "8h", 0, 0.1398, 0.5616], ["O", "4e", 0, 0.25, 0.6632], ["O", "8h", 0, 0.0574, 0.7031], ["O", "16j", 0.2192, 0.1374, 0.4434]], "relaxed_in": "r²SCAN", "starting_structure": "a calculated one from the Materials Cloud three-dimensional crystals database, as copied in the data set Massive Atomic Diversity"}, "values": {"stable_charges": null, "transition_levels": null}, "ground_state": {"method": "r²SCAN", "program": "our DFT code", "energy_above_hull_meV_per_atom": 0, "magnetic_order": "none"}, "notes_on_the_results": {"notes": ["Charges from +1 to −1 were calculated, in a supercell of 110 atoms whose images lie 11.5 Å apart. There, at one mean-value k-point, away from Γ, VASP relaxed ten defect structures with PBEsol, and then, with r²SCAN, the best at each charge that the defect held. A relaxation stops, often at its first step in the second functional, once it is predicted to gain under 4 meV more in the first or 8 meV in the second, and that gain is counted. One that runs out of steps may have up to 50 meV left. The size correction (after Kumagai and Oba) uses a static permittivity of 6.6 to 15.7 by axis. Of three sites it is on the one that is lowest at a charge of +1, by 0.36 and 0.65 eV in PBEsol. Its other charges were started only there, and on another site its levels may differ.", "Its levels in DD-RSH-CAM aren't settled, since not every run finished soundly.", "Counting from the valence-band top, the study from r²SCAN's energies, in HSE06's gap of 2.4 eV, has (+1/0) at 1.04 eV. That puts (+1/0) 1.34 eV below HSE06's conduction-band bottom.", "These further numbers aren't settled. By DD-RSH-CAM's own states, at +1 and 0, (+1/0) lies 2.20 eV above the valence-band top.", "The remaining notes are on the crystal's structure and ground state.", "In our tests on compounds of Rh, Ir, Pd, Pt or Au with oxygen or a halogen, so narrow a gap in r²SCAN was typically 45 to 65% narrower than HSE06's, which may itself be too wide."]}, "run_times": {"this_property": ["Our DFT code, r²SCAN DFPT permittivity and Born charges with their ground state (22 atoms, 135 k-points, further k-points of its own for the field's response): 2.7 min on 16 vCPUs (AMD EPYC).", "Our DFT code, RPA@r²SCAN dielectric matrix at one q-point with its ground state (22 atoms, 4 k-points, 1,153 empty bands, 150 eV screening cutoff): 24 s on 16 vCPUs (AMD EPYC).", "Our DFT code, DD-RSH-CAM single point (22 atoms, 75 k-points): 3.4 min on 16 vCPUs (Intel Xeon).", "Our DFT code, DD-RSH-CAM's screened stand-in single point with band energies (22 atoms, 75 k-points, bands at 2 k-points): 4.5 min on 16 vCPUs (Intel Xeon).", "Our DFT code, r²SCAN single point (22 atoms, 32 k-points): 9 s on 4 vCPUs (AMD EPYC).", "Our DFT code, HSE06 single point with band energies (22 atoms, 75 k-points, bands at 2 k-points): 2.6 min on 16 vCPUs (AMD EPYC).", "Our DFT code, r²SCAN single point with band energies (22 atoms, 75 k-points, bands at 4 k-points): 14 s on 4 vCPUs (AMD EPYC).", "Our DFT code, r²SCAN DFPT Γ-point phonons, permittivity and Born charges with their ground state (22 atoms, 135 k-points, further k-points of its own for the field's response): 3.1 min on 16 vCPUs (AMD EPYC).", "pydefect, finite-size charge corrections, 10 runs: 2 to 4 s each on 4 vCPUs, summing to 26 s.", "Its runs, timed or not, include those on the perfect crystal, and the semilocal search for the defect's structures."]}}